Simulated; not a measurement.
{"formula": "K2CdPb", "space_group": "Cmcm", "property": "Bader charges", "method": {"name": "r²SCAN, with Bader's analysis of the density", "program": "our DFT code", "known_error": "In our tests on over 100 crystals, our DFT code's and VASP's mean charges of an element differed by 0.01 e in the median, and by about 0.3 e at most, in perchlorates, where our DFT code's match a calculation with all the electrons."}, "notes": ["A Bader charge is not an oxidation state: in a salt it's usually smaller, and in an alloy it also counts how the atoms share the space.", "Our own script averages the atoms' charges, and gives any maximum of the density on a bond between two like atoms of a non-metal or metalloid to those atoms.", "The values leave out spin–orbit coupling.", "The remaining notes are on the crystal's structure and ground state.", "A measured crystal that otherwise matches it is reported with a distortion to a lower symmetry, which the calculated one lacks.", "The ground state's two gaps alone don't show whether spin–orbit coupling has inverted the bands.", "Without spin–orbit coupling, the gap in r²SCAN of a compound of Pb, Bi or Po can be far wider than the real one, as it is in PbTe and Bi₂Te₃."], "structure": {"cell": {"a": 11.027, "b": 8.646, "c": 6.504}, "sites": [["K", "8g", 0.1736, 0.354, 0.25], ["Cd", "4a", 0, 0, 0], ["Pb", "4c", 0, 0.7285, 0.25]], "relaxed_in": "r²SCAN", "starting_structure": "a calculated one from the Alexandria database"}, "values": {"mean_charges_e": {"K": 0.72, "Cd": -0.29, "Pb": -1.16}, "mean_basin_volumes_Å3": {"K": 26.8, "Cd": 41.5, "Pb": 60.0}}, "ground_state": {"method": "r²SCAN", "program": "our DFT code", "energy_above_hull_meV_per_atom": 0, "magnetic_order": "none"}, "run_times": {"this_property": ["Our DFT code, r²SCAN single point with Bader charges (8 atoms, 144 k-points): 33 s on 4 vCPUs (Intel Xeon)."]}}